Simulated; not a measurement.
{"formula": "C10H10FNO3S", "space_group": "P-1", "property": "relaxed structure and formation energy", "method": {"name": "r²SCAN+rVV10", "program": "dft", "known_error": "On molecular and organic crystals with hydrogen in our tests, none with a Hubbard U, it put 14 formation energies 0.1 eV per atom below their measured enthalpies, and made volumes 5% too small, on average. Its competing phases and elements may have used any of our builds. Put on one zero, their energies agreed within 0.13 meV per atom in nine of ten, but about one magnetic run in fifty ended in another state."}, "notes": ["The hull is built from a list of measured and predicted phases of these elements, in the same method. Most of those were relaxed by a learned potential and then loosely by DFT, which in a few left the potential's cell as it was.", "The formation energy leaves out zero-point energy, which matters with so much hydrogen, and in our tests those of compounds rich in N–H bonds lay 0.06 to 0.19 eV per atom below their measured enthalpies.", "The cohesive energy is relative to free atoms, and not to free molecules.", "An organic compound can lie far above the hull and still keep, since its bonds change only over high barriers.", "The groups are judged by their atoms' distances, and leave out bonds to metals.", "A label such as C1 counts that element's sites, in the structure's order.", "The formation energy is relative to graphite, H₂ molecules, O₂ molecules, N₂ molecules, orthorhombic S₈ and F₂ molecules.", "Our list of phases has no other structure of this formula, so none was compared."], "caution": "Some of these results are doubtful; see the notes after them.", "structure": {"cell": {"a": 7.291, "b": 8.323, "c": 8.851, "alpha": 105.5, "beta": 98.3, "gamma": 95.66}, "sites": [["C", "2i", 0.0202, 0.2566, 0.0905], ["C", "2i", 0.0878, 0.454, 0.7518], ["C", "2i", 0.2369, 0.0255, 0.6204], ["C", "2i", 0.279, 0.069, 0.7858], ["C", "2i", 0.3293, 0.105, 0.3735], ["C", "2i", 0.3372, 0.1185, 0.5423], ["C", "2i", 0.4197, 0.2017, 0.8706], ["C", "2i", 0.4785, 0.253, 0.6261], ["C", "2i", 0.4801, 0.2513, 0.3698], ["C", "2i", 0.4822, 0.7079, 0.21], ["H", "2i", 0.0293, 0.6073, 0.2103], ["H", "2i", 0.0812, 0.1441, 0.0982], ["H", "2i", 0.1114, 0.7774, 0.9944], ["H", "2i", 0.1196, 0.3426, 0.0584], ["H", "2i", 0.1184, 0.3766, 0.6407], ["H", "2i", 0.1297, 0.9212, 0.553], ["H", "2i", 0.213, 0.4868, 0.8435], ["H", "2i", 0.2049, -0.001, 0.8507], ["H", "2i", 0.3331, 0.5707, 0.4378], ["H", "2i", 0.4538, 0.2343, 0.9996], ["O", "2i", 0.1614, 0.4023, 0.3962], ["O", "2i", 0.2339, 0.0044, 0.2567], ["O", "2i", 0.4841, 0.7108, 0.7469], ["N", "2i", 0.4383, 0.673, 0.4751], ["S", "2i", 0.027, 0.6449, 0.7149], ["F", "2i", 0.3441, 0.5808, 0.1274]], "relaxed_in": "r²SCAN+rVV10", "before_relaxation": {"source": "a measured one from the Crystallography Open Database", "space_group": "P-1", "cell": {"a": 7.492, "b": 8.491, "c": 8.954, "alpha": 106.21, "beta": 98.65, "gamma": 96.24}, "sites": [["C", "2i", 0.0158, 0.2576, 0.0905], ["C", "2i", 0.0906, 0.4604, 0.75], ["C", "2i", 0.2409, 0.0311, 0.6159], ["C", "2i", 0.2834, 0.0753, 0.7801], ["C", "2i", 0.3303, 0.1069, 0.3707], ["C", "2i", 0.3394, 0.1213, 0.5392], ["C", "2i", 0.4228, 0.2062, 0.865], ["C", "2i", 0.4793, 0.2534, 0.6228], ["C", "2i", 0.4802, 0.2488, 0.3679], ["C", "2i", 0.4807, 0.7067, 0.2145], ["H", "2i", 0.0081, 0.5961, 0.2143], ["H", "2i", 0.0666, 0.1558, 0.0897], ["H", "2i", 0.0995, 0.7701, 0.9863], ["H", "2i", 0.1028, 0.3338, 0.0619], ["H", "2i", 0.1139, 0.3867, 0.6516], ["H", "2i", 0.1467, 0.9412, 0.5575], ["H", "2i", 0.2019, 0.4892, 0.8315], ["H", "2i", 0.2168, 0.0159, 0.8349], ["H", "2i", 0.3466, 0.5915, 0.4461], ["H", "2i", 0.4514, 0.2354, 0.9773], ["O", "2i", 0.1601, 0.4054, 0.3922], ["O", "2i", 0.2346, 0.0082, 0.2543], ["O", "2i", 0.4847, 0.7178, 0.7486], ["N", "2i", 0.4382, 0.6746, 0.4779], ["S", "2i", 0.0256, 0.6453, 0.7156], ["F", "2i", 0.3429, 0.5811, 0.1317]]}}, "values": {"formation_energy_eV_per_atom": -0.315, "energy_above_hull_meV_per_atom": 276, "cohesive_energy_eV_per_atom": 4.84, "band_gap_eV": 1.98, "gap_is_direct": false, "least_direct_gap_eV": 2.07, "density_g_per_cm3": 1.59, "volume_Å3_per_atom": 9.75, "magnetic_order": "none", "covalent_groups_of_non_metals_per_formula_unit": {"C2H6OS": 1, "C8H4FNO2": 1}, "dimensions_of_bonding": 0, "is_polar": false, "nearest_neighbours_Å": {"H–N": 1.03, "C–H": 1.08, "C–O": 1.21, "C–F": 1.35, "C–C": 1.38, "O–S": 1.52}, "neighbours": {"C1 and C2": "3 H at 1.09 Å and 1 S at 1.79 to 1.80 Å", "C3, C4 and C7": "1 H at 1.08 to 1.09 Å and 2 C at 1.38 to 1.40 Å (C–C–C 118 to 121°)", "C5": "1 O at 1.21 Å and 2 C at 1.46 and 1.57 Å", "C6": "3 C (1 at 1.39, 1 at 1.40 and 1 at 1.46 Å)", "C8": "2 C at 1.38 and 1.40 Å and 1 N at 1.39 Å", "C9": "1 O at 1.21 Å, 1 N at 1.37 Å (O–C–N 127°) and 1 C at 1.57 Å", "C10": "1 F at 1.35 Å and 2 C at 1.38 Å", "H1, H2, H3, H4, H5, H6, H7, H8 and H10": "1 C at 1.08 to 1.09 Å", "H9": "1 N at 1.03 Å, facing 1 O at 1.71 Å (N–H···O 174°)", "O1": "1 S at 1.52 Å", "O2 and O3": "1 C at 1.21 Å", "N": "1 H at 1.03 Å and 2 C at 1.37 and 1.39 Å (C–N–C 111°)", "S": "1 O at 1.52 Å and 2 C at 1.79 and 1.80 Å", "F": "1 C at 1.35 Å"}, "lowest_mixture_of_other_formulas": [{"formula": "C", "share_of_atoms": 0.385}, {"formula": "H2O", "space_group": "R-3", "share_of_atoms": 0.346, "formation_energy_eV_per_atom": -1.067, "structure_is_from": "the Materials Project"}, {"formula": "NH4F", "space_group": "P-43m", "share_of_atoms": 0.231, "formation_energy_eV_per_atom": -0.962, "structure_is_from": "our own calculations"}, {"formula": "S", "share_of_atoms": 0.038}], "energy_above_that_mixture_meV_per_atom": 276}, "measured": ["Measured at 150 K: a = 7.492 Å, b = 8.491 Å, c = 8.954 Å, α = 106.21°, β = 98.65° and γ = 96.24° (Mohamed et al., Acta Crystallographica E, 2007; COD 2214879). The relaxed volume is 5.1% smaller. In the measured cell, the relaxed fractional coordinates put every atom but H within 0.10 Å of its measured place, and every H within 0.25 Å. A measured place of H is often rough, above all where it was found with X-rays, which hardly see H and put it too near the atom that it is bonded to."], "notes_on_the_results": {"notes": ["DFT reaches this structure both by itself and after a learned potential has taken the relaxation's first steps. No distortion of lower symmetry was looked for, except any that an order of spins or orbitals brings, so the crystal may be unstable against one.", "Its volume ends 5% smaller than in the measured structure from which it began. The calculation leaves out thermal and zero-point expansion.", "The strongest bonds, judged by their lengths, form separate C₈H₄O₂NF and C₂H₆OS groups, and the shortest contact between those is H–O at 1.71 Å. Between atoms other than H it is O–N at 2.74 Å.", "The NH₄F in the mixture lies 11 meV per atom below a measured form, which is in space group P6_3mc (COD 2107259).", "No moments survive from a start with parallel spins.", "The band gap is indirect, from a point near k = (0.05, 0.18, 0.16) to the zone-boundary point k = (0.5, 0.5, −0.5). The least direct gap lies at the zone-boundary point k = (0.5, 0.5, −0.5). Here k is in the reciprocal axes of the conventional cell.", "In our tests on crystals of molecules, so narrow a gap in r²SCAN+rVV10 was typically 25 to 40% narrower than HSE06's, which may itself be too narrow."]}, "run_times": {"relaxation_and_ground_state": ["The learned potential PET-MAD, first guess at the structure, which DFT may not use (52 atoms): 33 s on 4 vCPUs (AMD EPYC).", "r²SCAN+rVV10 single point, 2 runs (52 atoms, 18 k-points, spin-polarised): 20 to 29 s each on 16 vCPUs (Intel Xeon).", "r²SCAN+rVV10 relaxation, 5 runs (52 atoms): from 9 s (24 k-points, 2 steps) to 30 s (96 k-points, 2 steps) on 16 vCPUs, summing to 95 s.", "r²SCAN+rVV10 single point with band energies, 3 runs (52 atoms, 24 k-points): from 9 s (bands at 53 k-points) to 32 s (bands at 94 k-points) on 16 vCPUs, summing to 51 s.", "Together these used 54 vCPU-minutes."]}}